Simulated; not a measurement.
{"formula": "Sr2LaCu4O8", "space_group": "Cmmm", "property": "electric field gradients and quadrupole couplings", "method": {"name": "r²SCAN", "program": "dft", "known_error": "In our tests on 74 crystals, none a known magnet or with a U, 83 quadrupole couplings lay typically 10% from the measured ones, but small ones can be far off, and in four salts with nearly degenerate d orbitals Fe's Mössbauer splittings were mostly 1.6 to 3 times too large."}, "notes": ["The gradients are for atoms at rest. Vzz is the tensor's principal value of largest size. A coupling is the size of eQVzz/h, for the isotope's tabulated quadrupole moment Q (Stone, IAEA, INDC(NDS)-0833, 2021). A site's number counts its element's sites in the structure's order.", "The gradients are those of the magnetic state, whose order, uneven filling of the orbitals or slight distortion can give a site a gradient or an asymmetry that the structure's symmetry forbids. Where it makes a site's atoms differ, the largest is given. An NQR line leaves out the hyperfine field of that order, which would split it.", "The remaining notes are on the crystal's structure and ground state.", "Without a U, r²SCAN can turn an insulating oxide or halide with moments into a metal.", "r²SCAN can give a metal moments that are too large, or that the real one lacks, and can choose the wrong order."], "caution": "Some of these results are doubtful; see the notes after them.", "values": {"sites": {"Sr": {"Vzz_1e21_V_per_m2": 4.0, "asymmetry": 0.79, "isotope": "87Sr", "quadrupole_coupling_size_MHz": 29.5, "highest_NQR_line_MHz": 4.66}, "La": {"Vzz_1e21_V_per_m2": -15.6, "asymmetry": 0.0, "isotope": "139La", "quadrupole_coupling_size_MHz": 77.5, "highest_NQR_line_MHz": 16.6}, "Cu1": {"Vzz_1e21_V_per_m2": 6.18, "asymmetry": 0.71, "Vzz_axis": "along a (towards a neighbouring O)", "isotope": "63Cu", "quadrupole_coupling_size_MHz": 32.9, "highest_NQR_line_MHz": 17.8}, "Cu2": {"Vzz_1e21_V_per_m2": -6.96, "asymmetry": 0.02, "Vzz_axis": "along b (towards a neighbouring O)", "isotope": "63Cu", "quadrupole_coupling_size_MHz": 37.0, "highest_NQR_line_MHz": 18.5}, "O1": {"Vzz_1e21_V_per_m2": 10.9, "asymmetry": 0.38, "isotope": "17O", "quadrupole_coupling_size_MHz": 6.73, "highest_NQR_line_MHz": 1.97}, "O2": {"Vzz_1e21_V_per_m2": 10.9, "asymmetry": 0.37, "isotope": "17O", "quadrupole_coupling_size_MHz": 6.75, "highest_NQR_line_MHz": 1.97}, "O3": {"Vzz_1e21_V_per_m2": 11.2, "asymmetry": 0.81, "isotope": "17O", "quadrupole_coupling_size_MHz": 6.95, "highest_NQR_line_MHz": 1.9}, "O4": {"Vzz_1e21_V_per_m2": 11.5, "asymmetry": 0.28, "isotope": "17O", "quadrupole_coupling_size_MHz": 7.12, "highest_NQR_line_MHz": 2.11}}}, "structure": {"cell": {"a": 3.866, "b": 26.844, "c": 3.809}, "sites": [["Sr", "4i", 0, 0.1363, 0], ["La", "2a", 0, 0, 0], ["Cu", "4j", 0, 0.2866, 0.5], ["Cu", "4j", 0, 0.4324, 0.5], ["O", "4i", 0, 0.4403, 0], ["O", "4j", 0, 0.0605, 0.5], ["O", "4j", 0, 0.2167, 0.5], ["O", "4j", 0, 0.3538, 0.5]], "relaxed_in": "r²SCAN", "starting_structure": "a calculated one, made by putting other elements into a structure from the Materials Project or the Crystallography Open Database and relaxing it with the learned potential PET-OMat"}, "ground_state": {"method": "r²SCAN", "program": "dft", "energy_above_hull_meV_per_atom": 23, "magnetic_order": "antiferromagnetic"}, "notes_on_the_results": {"notes": ["By Löwdin's projections, Cu1's d orbitals hold 9.28 electrons, and dxy + dx²−y² − (dxz + dyz)/2 − dz² is +0.22, with z along the axis of Vzz; Cu2's d orbitals hold 9.29 electrons, and dxy + dx²−y² − (dxz + dyz)/2 − dz² is −0.42, with z along the axis of Vzz. These counts move charge from anions to cations, so they compare only between sites with like neighbours, and to about 0.03 electron. A positive imbalance makes Vzz more positive, but uneven p orbitals, which aren't counted, often outweigh it.", "At Sr, La, O1, O2, O3 and O4, a coarser mesh of k-points may change the gradient by up to a quarter, or by 0.04 × 10²¹ V/m² where it is small.", "Where the asymmetry is near 1, Vzz's sign and axis say little."]}, "run_times": {"this_property": ["r²SCAN single point with electric field gradients, 2 runs (30 atoms, spin-polarised): 78 s (147 k-points) and 2.0 min (288 k-points) on 16 vCPUs (AMD EPYC).", "r²SCAN single point (30 atoms, 242 k-points, spin-polarised): 1.7 min on 16 vCPUs (AMD EPYC).", "Together these used 81 vCPU-minutes."]}}